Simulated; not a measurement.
{"formula": "CeS2", "space_group": "P2_1/c", "property": "relaxed structure and formation energy", "method": {"name": "r²SCAN", "program": "dft", "known_error": "On compounds other than oxides and halides in our tests, it missed measured formation enthalpies by 0.06 eV per atom and volumes by 1.6% on average. Its competing phases and elements may have used any of our builds. Put on one zero, their energies agreed within 0.13 meV per atom in nine of ten, but about one magnetic run in fifty ended in another state."}, "notes": ["The hull is built from a list of measured and predicted phases of these elements, in the same method. Most of those were relaxed by a learned potential and then loosely by DFT, which in a few left the potential's cell as it was.", "A label such as S1 counts that element's sites, in the structure's order.", "The formation energy is relative to fcc Ce and orthorhombic S₈.", "r²SCAN leaves the 4f electron of trivalent Ce at the Fermi level, which can make an insulator a metal. A partly filled 4f shell has several states in r²SCAN, and a calculation can end in one that is up to 0.1 eV per atom above the lowest.", "r²SCAN can give a metal moments that are too large, or that the real one lacks, and can choose the wrong order.", "The moment on Ce is the spin alone, without the orbital moment, which opposes the spin and is usually larger."], "caution": "Some of these results are doubtful; see the notes after them.", "structure": {"cell": {"a": 8.152, "b": 4.083, "c": 8.122, "beta": 90.15}, "sites": [["Ce", "4e", 0.2229, 0.2121, 0.3718], ["S", "4e", 0.1345, 0.7395, 0.1258], ["S", "4e", 0.4971, 0.6525, 0.3937]], "relaxed_in": "r²SCAN", "before_relaxation": {"source": "a calculated one from the Materials Project", "space_group": "P2_1/c", "cell": {"a": 8.151, "b": 4.081, "c": 8.117, "beta": 90.14}, "sites": [["Ce", "4e", 0.223, 0.2124, 0.3715], ["S", "4e", 0.1344, 0.7399, 0.1256], ["S", "4e", 0.497, 0.6519, 0.3942]]}}, "values": {"formation_energy_eV_per_atom": -2.057, "energy_above_hull_meV_per_atom": 8, "cohesive_energy_eV_per_atom": 5.35, "band_gap_eV": 0.0, "states_at_fermi_level_per_eV_per_atom": 0.03, "unenhanced_sommerfeld_coefficient_mJ_per_K2_per_mol_of_atoms": 0.07, "density_g_per_cm3": 5.02, "volume_Å3_per_atom": 22.53, "magnetic_order": "ferromagnetic", "kind_of_order_is_decided_in_this_method": false, "net_moment_μB_per_formula_unit": 1.0, "dimensions_of_bonding": 3, "is_polar": false, "nearest_neighbours_Å": {"S–S": 2.13, "Ce–S": 2.86}, "neighbours": {"Ce": "9 S at 2.86 to 3.20 Å", "S1": "5 Ce at 2.86 to 3.13 Å", "S2": "1 S at 2.13 Å and 4 Ce at 2.87 to 3.20 Å"}, "lowest_mixture_of_other_formulas": [{"formula": "Ce3S5", "space_group": "Pnma", "share_of_atoms": 0.667, "formation_energy_eV_per_atom": -2.314, "structure_is_by_analogy": true}, {"formula": "CeS3", "space_group": "P2_1/m", "share_of_atoms": 0.333, "formation_energy_eV_per_atom": -1.567, "structure_is_by_analogy": true}], "energy_above_that_mixture_meV_per_atom": 8}, "measured": ["Measured on CeS2 (phase not stated): cohesive energy 385.25 kcal/mol.", "Measured on CeS2 (phase not stated): cohesive energy 385.25 kcal/mol, or 5.5687 eV per atom.", "Measured on CeS2 (orthorhombic, Pnma): density 4.9 g/cm³.", "Measured on CeS2 (cubic): density 5.07 g/cm³.", "Measured on CeS2 (cubic): density 4.9 g/cm³.", "Measured on CeS2 (phase not stated): formation enthalpy -153.9 kcal/mol (298 K).", "Measured on CeS2 (phase not stated): formation enthalpy -618.2 kJ/mol (298 K).", "Measured on CeS2 (Pnma): volume 22.42 Å³/atom (diffraction)."], "notes_on_the_results": {"notes": ["DFT reaches this structure both by itself and after a learned potential has taken the relaxation's first steps. No distortion of lower symmetry was looked for, except any that an order of spins or orbitals brings, so the crystal may be unstable against one.", "The states at the Fermi level are averaged over about 0.1 eV. Its bands overlap so little that this average may be what gives it most of them, so they and the Sommerfeld coefficient are only rough.", "Through its 9 S, Ce shares faces with 4 Ce, edges with 8 Ce, and corners with 4 Ce.", "Another structure of this formula, one from the Materials Project in space group Pnma, lies 1 meV per atom below the crystal, which counts as a tie, and has nearly the same volume.", "The relaxed crystal is itself among the listed phases, one from the Materials Project, and the Materials Project or the COD lists a sample in its space group.", "The magnetic order is undecided, since the lowest states are too close to rank with confidence.", "Any gap is under 0.05 eV, as the valence and conduction bands touch or nearly do.", "Its bands, in r²SCAN, touch or overlap only slightly, and that functional can close a real gap."]}, "run_times": {"relaxation_and_ground_state": ["r²SCAN single point, 2 runs (12 atoms): 14 s (160 k-points, light settings) and 21 s (40 k-points, spin-polarised) on 4 vCPUs (AMD EPYC).", "r²SCAN single point, 9 runs (spin-polarised): from 20 s (12 atoms, 160 k-points, light settings) to 99 s (12 atoms, 336 k-points) on 16 vCPUs (AMD EPYC), summing to 6.2 min.", "r²SCAN relaxation, with its SCF unconverged (12 atoms, 168 k-points, spin-polarised, 4 steps): 3.3 min on 16 vCPUs (AMD EPYC).", "r²SCAN relaxation, 3 runs (12 atoms, spin-polarised): from 86 s (60 k-points, 4 steps) to 19 min (168 k-points, 14 steps) on 16 vCPUs (AMD EPYC), summing to 23 min.", "r²SCAN single point (12 atoms, 40 k-points, spin-polarised): 2.9 min on 4 vCPUs (AMD EPYC).", "r²SCAN single point, 13 runs (spin-polarised): from 32 s (12 atoms, 180 k-points, light settings) to 8.4 min (24 atoms, 168 k-points) on 16 vCPUs (AMD EPYC), summing to 35 min.", "r²SCAN single point with band energies, 3 runs (12 atoms, 336 k-points, spin-polarised): from 4.7 min (bands at 228 k-points) to 5.0 min (bands at 10 k-points) on 16 vCPUs (AMD EPYC), summing to 14 min.", "Together these used 22 vCPU-hours."]}}